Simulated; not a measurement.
{"series": "Wet etching by water, with 3 further water molecules: Ge–SiH₃, with H or SiH₃ on the centre", "what_changes": "the number of SiH₃ groups on the centre", "about": "These values are gathered from the members' own records, and the series may have further members that aren't given here. A pair of members is compared in the methods that have both. The methods disagree on it if two put it in opposite orders, each by more than any stated margin, and it's otherwise too close to tell if one is within that margin. Signs are counted likewise. A percentage is null where the mean size is within the margin. Agreement between methods doesn't show that they're right.", "quantities": [{"quantity": "the free-energy barrier at 25 °C, in kJ/mol, as the largest rise from the separate reactants, their complex or an intermediate", "methods_and_checks": ["Each cluster is a free molecule, whose name gives the bond that breaks after a dash, or as atoms 1 and 2 of its SMILES, and one step's rate isn't a film's etch rate. The functionals' values are def2-TZVPD single points by PySCF 2.15.1, in SMD water unless another continuum is named, on B3LYP-D4's structures, which a learned potential proposed, and with B3LYP-D4's vibrations. Any CCSD(T) is Psi4 1.11's DLPNO, with MP2's correction to the basis limit and ωB97M-V's solvation. The separate reactants are the cluster alone, and the etchant with its waters, each at 1 mol/L but for water, which is pure. Every method's barrier is along the path whose top is the lowest found by ωB97M-V, though it may start from a minimum beside that path, and every method's highest free energy is on that same path, which needn't be the lowest by the other methods. These calculations missed their check against measurements. ωB97M-V's barriers are 13 kJ/mol (17%) off on average for molecules in water, and order 49 of 53 clearly different pairs rightly, but its differences are about as far off as the measured ones are large. Against films' etch rates it's 27 kJ/mol (30%) off for Si, Ge and their compounds, and 44 (54%) too low for metals' oxides. It orders only 24 of 35 clear pairs of films rightly, and wrongly makes nitride faster than silica in dilute HF, and Ge slower than Si in H₂O₂."], "members": [{"member": "GeH₃–SiH₃", "note": "Direct.", "ωB97M-V": 195.6, "PBE0-D3(BJ)": 194.1, "r²SCAN-D4": 195.5, "LC-ωPBE-D3(BJ)": 207.3, "CCSD(T)": 213.7, "ωB97M-V in C-PCM": 210.5}, {"member": "GeH₂(SiH₃)–SiH₃", "note": "Direct.", "ωB97M-V": 194.4, "PBE0-D3(BJ)": 195.4, "r²SCAN-D4": 197.2, "LC-ωPBE-D3(BJ)": 207.0, "CCSD(T)": 211.4, "ωB97M-V in C-PCM": 205.0}, {"member": "GeH(SiH₃)₂–SiH₃", "note": "Direct.", "ωB97M-V": 200.9, "PBE0-D3(BJ)": 192.9, "r²SCAN-D4": 190.4, "LC-ωPBE-D3(BJ)": 205.8, "ωB97M-V in C-PCM": 215.4}, {"member": "Ge(SiH₃)₃–SiH₃", "note": "Direct.", "ωB97M-V": 210.8, "PBE0-D3(BJ)": 214.1, "r²SCAN-D4": 215.5, "LC-ωPBE-D3(BJ)": 224.2, "ωB97M-V in C-PCM": 224.1}], "agreement": {"margin": 4.0, "all methods": {"on_each_member's_sign": {"agree": 4, "disagree": 0}, "on_each_pair's_order": {"agree": 3, "disagree": 2, "too_close_to_tell": 1}}, "PBE0-D3(BJ) against ωB97M-V": {"on_each_member's_sign": {"agree": 4, "disagree": 0}, "on_each_pair's_order": {"agree": 3, "disagree": 0, "too_close_to_tell": 3}, "mean_difference": -1.3, "mean_absolute_difference_as_percent_of_the_mean_size": 1.7, "mean_absolute_difference_in_changes_between_members_as_percent_of_their_mean_size": 66.8}, "r²SCAN-D4 against ωB97M-V": {"on_each_member's_sign": {"agree": 4, "disagree": 0}, "on_each_pair's_order": {"agree": 3, "disagree": 2, "too_close_to_tell": 1}, "mean_difference": -0.775, "mean_absolute_difference_as_percent_of_the_mean_size": 2.3, "mean_absolute_difference_in_changes_between_members_as_percent_of_their_mean_size": 89.0}, "LC-ωPBE-D3(BJ) against ωB97M-V": {"on_each_member's_sign": {"agree": 4, "disagree": 0}, "on_each_pair's_order": {"agree": 3, "disagree": 0, "too_close_to_tell": 3}, "mean_difference": 10.6, "mean_absolute_difference_as_percent_of_the_mean_size": 5.3, "mean_absolute_difference_in_changes_between_members_as_percent_of_their_mean_size": 48.4}, "ωB97M-V in C-PCM against ωB97M-V": {"on_each_member's_sign": {"agree": 4, "disagree": 0}, "on_each_pair's_order": {"agree": 5, "disagree": 0, "too_close_to_tell": 1}, "mean_difference": 13.3, "mean_absolute_difference_as_percent_of_the_mean_size": 6.6, "mean_absolute_difference_in_changes_between_members_as_percent_of_their_mean_size": 25.9}, "CCSD(T) against ωB97M-V": {"on_each_member's_sign": {"agree": 2, "disagree": 0}, "on_each_pair's_order": {"agree": 0, "disagree": 0, "too_close_to_tell": 1}, "mean_difference": 17.5, "mean_absolute_difference_as_percent_of_the_mean_size": 9.0, "mean_absolute_difference_in_changes_between_members_as_percent_of_their_mean_size": null}}}, {"quantity": "the path's highest free energy above the separate reactants at 25 °C, in kJ/mol", "methods_and_checks": ["Each cluster is a free molecule, whose name gives the bond that breaks after a dash, or as atoms 1 and 2 of its SMILES, and one step's rate isn't a film's etch rate. The functionals' values are def2-TZVPD single points by PySCF 2.15.1, in SMD water unless another continuum is named, on B3LYP-D4's structures, which a learned potential proposed, and with B3LYP-D4's vibrations. Any CCSD(T) is Psi4 1.11's DLPNO, with MP2's correction to the basis limit and ωB97M-V's solvation. The separate reactants are the cluster alone, and the etchant with its waters, each at 1 mol/L but for water, which is pure. Every method's barrier is along the path whose top is the lowest found by ωB97M-V, though it may start from a minimum beside that path, and every method's highest free energy is on that same path, which needn't be the lowest by the other methods. These calculations missed their check against measurements. ωB97M-V's barriers are 13 kJ/mol (17%) off on average for molecules in water, and order 49 of 53 clearly different pairs rightly, but its differences are about as far off as the measured ones are large. Against films' etch rates it's 27 kJ/mol (30%) off for Si, Ge and their compounds, and 44 (54%) too low for metals' oxides. It orders only 24 of 35 clear pairs of films rightly, and wrongly makes nitride faster than silica in dilute HF, and Ge slower than Si in H₂O₂."], "members": [{"member": "GeH₃–SiH₃", "ωB97M-V": 195.6, "PBE0-D3(BJ)": 194.1, "r²SCAN-D4": 195.5, "LC-ωPBE-D3(BJ)": 207.3, "CCSD(T)": 213.7, "ωB97M-V in C-PCM": 210.5}, {"member": "GeH₂(SiH₃)–SiH₃", "ωB97M-V": 194.4, "PBE0-D3(BJ)": 195.4, "r²SCAN-D4": 197.2, "LC-ωPBE-D3(BJ)": 207.0, "CCSD(T)": 211.4, "ωB97M-V in C-PCM": 205.0}, {"member": "GeH(SiH₃)₂–SiH₃", "ωB97M-V": 200.9, "PBE0-D3(BJ)": 192.9, "r²SCAN-D4": 190.4, "LC-ωPBE-D3(BJ)": 205.8, "ωB97M-V in C-PCM": 215.4}, {"member": "Ge(SiH₃)₃–SiH₃", "ωB97M-V": 210.8, "PBE0-D3(BJ)": 214.1, "r²SCAN-D4": 215.5, "LC-ωPBE-D3(BJ)": 224.2, "ωB97M-V in C-PCM": 224.1}], "agreement": {"margin": 4.0, "all methods": {"on_each_member's_sign": {"agree": 4, "disagree": 0}, "on_each_pair's_order": {"agree": 3, "disagree": 2, "too_close_to_tell": 1}}, "PBE0-D3(BJ) against ωB97M-V": {"on_each_member's_sign": {"agree": 4, "disagree": 0}, "on_each_pair's_order": {"agree": 3, "disagree": 0, "too_close_to_tell": 3}, "mean_difference": -1.3, "mean_absolute_difference_as_percent_of_the_mean_size": 1.7, "mean_absolute_difference_in_changes_between_members_as_percent_of_their_mean_size": 66.8}, "r²SCAN-D4 against ωB97M-V": {"on_each_member's_sign": {"agree": 4, "disagree": 0}, "on_each_pair's_order": {"agree": 3, "disagree": 2, "too_close_to_tell": 1}, "mean_difference": -0.775, "mean_absolute_difference_as_percent_of_the_mean_size": 2.3, "mean_absolute_difference_in_changes_between_members_as_percent_of_their_mean_size": 89.0}, "LC-ωPBE-D3(BJ) against ωB97M-V": {"on_each_member's_sign": {"agree": 4, "disagree": 0}, "on_each_pair's_order": {"agree": 3, "disagree": 0, "too_close_to_tell": 3}, "mean_difference": 10.6, "mean_absolute_difference_as_percent_of_the_mean_size": 5.3, "mean_absolute_difference_in_changes_between_members_as_percent_of_their_mean_size": 48.4}, "ωB97M-V in C-PCM against ωB97M-V": {"on_each_member's_sign": {"agree": 4, "disagree": 0}, "on_each_pair's_order": {"agree": 5, "disagree": 0, "too_close_to_tell": 1}, "mean_difference": 13.3, "mean_absolute_difference_as_percent_of_the_mean_size": 6.6, "mean_absolute_difference_in_changes_between_members_as_percent_of_their_mean_size": 25.9}, "CCSD(T) against ωB97M-V": {"on_each_member's_sign": {"agree": 2, "disagree": 0}, "on_each_pair's_order": {"agree": 0, "disagree": 0, "too_close_to_tell": 1}, "mean_difference": 17.5, "mean_absolute_difference_as_percent_of_the_mean_size": 9.0, "mean_absolute_difference_in_changes_between_members_as_percent_of_their_mean_size": null}}}, {"quantity": "the free energy of the whole reaction with the neutral reagent, between separate molecules with no explicit water at 25 °C, in kJ/mol", "methods_and_checks": ["Each cluster is a free molecule, whose name gives the bond that breaks after a dash, or as atoms 1 and 2 of its SMILES, and one step's rate isn't a film's etch rate. The functionals' values are def2-TZVPD single points by PySCF 2.15.1, in SMD water unless another continuum is named, on B3LYP-D4's structures, which a learned potential proposed, and with B3LYP-D4's vibrations. Any CCSD(T) is Psi4 1.11's DLPNO, with MP2's correction to the basis limit and ωB97M-V's solvation. The separate reactants are the cluster alone, and the etchant with its waters, each at 1 mol/L but for water, which is pure.", "Against eight measured equilibria, ωB97M-V's net reactions are 28 kJ/mol (109%) too favourable for the four in which HF replaces a borate's OH, and 6 (47%) off on average for the rest."], "members": [{"member": "GeH₃–SiH₃", "ωB97M-V": -11.3, "PBE0-D3(BJ)": 3.7, "r²SCAN-D4": -5.9, "LC-ωPBE-D3(BJ)": -3.1, "CCSD(T)": -4.5, "ωB97M-V in C-PCM": -10.2}, {"member": "GeH₂(SiH₃)–SiH₃", "ωB97M-V": -3.8, "PBE0-D3(BJ)": 12.1, "r²SCAN-D4": 2.0, "LC-ωPBE-D3(BJ)": 5.4, "CCSD(T)": 4.0, "ωB97M-V in C-PCM": -3.7}, {"member": "GeH(SiH₃)₂–SiH₃", "ωB97M-V": 6.5, "PBE0-D3(BJ)": 21.6, "r²SCAN-D4": 10.5, "LC-ωPBE-D3(BJ)": 16.8, "CCSD(T)": 15.1, "ωB97M-V in C-PCM": 6.5}, {"member": "Ge(SiH₃)₃–SiH₃", "ωB97M-V": 16.4, "PBE0-D3(BJ)": 32.1, "r²SCAN-D4": 20.3, "LC-ωPBE-D3(BJ)": 28.1, "CCSD(T)": 25.6, "ωB97M-V in C-PCM": 15.9}], "agreement": {"margin": 4.0, "all methods": {"on_each_member's_sign": {"agree": 2, "disagree": 0, "too_close_to_tell": 2}, "on_each_pair's_order": {"agree": 6, "disagree": 0}}, "PBE0-D3(BJ) against ωB97M-V": {"on_each_member's_sign": {"agree": 2, "disagree": 0, "too_close_to_tell": 2}, "on_each_pair's_order": {"agree": 6, "disagree": 0}, "mean_difference": 15.4, "mean_absolute_difference_as_percent_of_the_mean_size": 162.4, "mean_absolute_difference_in_changes_between_members_as_percent_of_their_mean_size": 3.5}, "r²SCAN-D4 against ωB97M-V": {"on_each_member's_sign": {"agree": 3, "disagree": 0, "too_close_to_tell": 1}, "on_each_pair's_order": {"agree": 6, "disagree": 0}, "mean_difference": 4.78, "mean_absolute_difference_as_percent_of_the_mean_size": 50.3, "mean_absolute_difference_in_changes_between_members_as_percent_of_their_mean_size": 7.6}, "LC-ωPBE-D3(BJ) against ωB97M-V": {"on_each_member's_sign": {"agree": 2, "disagree": 0, "too_close_to_tell": 2}, "on_each_pair's_order": {"agree": 6, "disagree": 0}, "mean_difference": 9.85, "mean_absolute_difference_as_percent_of_the_mean_size": 103.7, "mean_absolute_difference_in_changes_between_members_as_percent_of_their_mean_size": 12.4}, "CCSD(T) against ωB97M-V": {"on_each_member's_sign": {"agree": 3, "disagree": 0, "too_close_to_tell": 1}, "on_each_pair's_order": {"agree": 6, "disagree": 0}, "mean_difference": 8.1, "mean_absolute_difference_as_percent_of_the_mean_size": 85.3, "mean_absolute_difference_in_changes_between_members_as_percent_of_their_mean_size": 8.6}, "ωB97M-V in C-PCM against ωB97M-V": {"on_each_member's_sign": {"agree": 3, "disagree": 0, "too_close_to_tell": 1}, "on_each_pair's_order": {"agree": 6, "disagree": 0}, "mean_difference": 0.175, "mean_absolute_difference_as_percent_of_the_mean_size": 4.5, "mean_absolute_difference_in_changes_between_members_as_percent_of_their_mean_size": 5.2}}}]}